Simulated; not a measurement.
{"conductor": "Mo (bcc)", "boundary": "Σ11 (332)[1-10] symmetric tilt boundary", "disorientation_deg": 50.5, "guest": "Cu", "series": ["The resistance that guests add to the Σ11 (332)[1-10] symmetric tilt boundary of Mo (bcc)", "The resistance that Cu adds to conductors' grain boundaries"], "method": "Landauer transmission at zero bias between two semi-infinite perfect crystals, from plane-wave PAW DFT in our DFT code, in r²SCAN, PBEsol and LAK (the meta-GGA of Lebeda, Aschebrock and Kümmel), all on one structure. The junction's potential comes from a slab of 72 atoms, with about 15 Å or more of each crystal, k-points that span 38 Å or more, a Gaussian smearing of 0.1 eV and no search for lower electronic states. Each crystal's potential comes from a bulk run of its own. The plane waves fade out smoothly around 450 eV in r²SCAN, 360 eV in PBEsol and 570 eV in LAK. The conductance per area, G, is averaged over the electrons' energies at 300 K, with the atoms at rest, and is summed over 1,255 inequivalent k-points in r²SCAN, which the program refined. With G₁ and G₂ the perfect crystals' ballistic conductances, the specific resistance is 1/G − (1/G₁ + 1/G₂)/2, a formula that takes the arriving electrons' directions to be randomised. 1 fΩ m² is 10⁻¹⁵ Ω m². Those sizes and methods are of the cell with 4.3 guests per nm². The clean boundary has the same cutoffs, in its own repeat.", "structure_found_by": "The clean boundary is flat, ordered and at 0 K. 5,443 trials on interatomic potentials, ranked by the learned potential PET-MAD, proposed its forms. r²SCAN relaxed the best in a periodic bicrystal, whose boundaries are about 13 Å apart, and this is the lowest that ended soundly, or the simplest that ties with it. It was then set between two perfect crystals at r²SCAN's lattice, which were held at the offset of that bicrystal's grains, and r²SCAN relaxed the 19 Å between them again, in a slab with about 7 Å or more of each. At 1.07 guests per nm², a learned potential proposed the guest's sites, r²SCAN relaxed 7 of them, and the lowest sound one was taken. Each denser cell starts from that site in a smaller repeat, with no new search, so it needn't be the lowest form at its coverage, and whether it would form wasn't calculated. Every cell was relaxed as a bicrystal with guests at one of its two boundaries, whose grains could part and slide, and then between perfect crystals as the clean one was. The guests are an ordered array, and not a random one. The dilute guest had no moment over 0.1 μB, so no cell has spin.", "tests": "On 15 ordered grain boundaries in 11 conductors, 25 Å of each crystal in the slab changed the resistance by at most 0.5%. Relaxing a region about 10 Å thicker around each of those boundaries changed its resistance by at most 2%. As a second code, SIESTA with TBtrans repeated 200 of our smaller ordered boundaries in PBEsol, on the same structures and by the same formula. Of those, 95 had a guest, and 183 were drawn at random. It gave no result on 2 more. Our DFT code's whole resistance differed from SIESTA's by a median 1.3%, and by at most 20%. In seven null tests, in which the guest was the host's own atom in a shaken supercell, the resistance came within 1.5% of the clean boundary's, and our margin for a real change is twice that. Without the refined run, what the guests add in the main method moved by a median 0.2% of the clean boundary's resistance, and by at most 3%, in 51 cells of 19 cases. A null test at copper's coherent twin was then 3.6% off, so without that run the margin is 7% at a boundary that reflects under a tenth.", "lab_check": "We found no usable measurement of what a known amount of an impurity adds to a boundary's resistance. On elemental metals' clean boundaries this method missed its lab check, as in earlier studies, since real polycrystals resisted up to several times as much.", "the_dilute_site": {"about": "In r²SCAN, PBEsol and RPBE, on r²SCAN's structures, scaled to each method's lattice, at a fixed length and at 0 K. A negative energy favours the boundary over the guest's lowest site in the bulk. In 20 tests, twice the area moved such an energy by about 0.04 eV on average (3 to 6% of the mean size), and by 0.2 eV at most. The lab check above isn't of these energies.", "sort": "in place of Mo", "distance_from_the_boundary's_plane_A": 0.66, "segregation_energy_eV": {"r²SCAN": -1.1, "PBEsol": -0.96, "RPBE": -0.89}}, "by_coverage": [{"guests_per_nm2": 1.07, "guests'_spacing_along_their_rows_and_between_those_A": [10.3, 9.0], "doubts": ["Some of these results are doubtful; see the notes after them."], "results": {"r²SCAN": {"specific_resistance_fOhm_m2": 0.83, "conductance_per_fOhm_m2": 0.6021, "perfect_crystal's_ballistic_conductance_per_fOhm_m2": 1.2, "percent_of_channels_reflected": 50.0, "program's_estimate_of_the_k_sum's_error_in_the_conductance_percent": 0.8}, "PBEsol": {"specific_resistance_fOhm_m2": 0.801, "conductance_per_fOhm_m2": 0.624, "perfect_crystal's_ballistic_conductance_per_fOhm_m2": 1.25, "percent_of_channels_reflected": 50.0, "program's_estimate_of_the_k_sum's_error_in_the_conductance_percent": 0.9}, "LAK": {"specific_resistance_fOhm_m2": 0.867, "conductance_per_fOhm_m2": 0.5776, "perfect_crystal's_ballistic_conductance_per_fOhm_m2": 1.16, "percent_of_channels_reflected": 50.1, "program's_estimate_of_the_k_sum's_error_in_the_conductance_percent": 0.9}}, "clean_boundary's_specific_resistance_fOhm_m2": {"r²SCAN": 0.914, "PBEsol": 0.886, "LAK": 0.957}, "added_resistance_fOhm_m2": {"r²SCAN": -0.084, "PBEsol": -0.085, "LAK": -0.09}, "added_as_percent_of_the_clean": {"r²SCAN": -9, "PBEsol": -10, "LAK": -9}, "agreement": "All 3 methods with a value have it lower the resistance, by 9% to 10%.", "in_r²SCAN": {"guest's_neighbours_within_1.25_times_its_shortest_bonds_A": {"Mo": [2.51, 2.53, 2.66, 2.69, 2.69, 2.75, 2.89, 2.89, 2.9, 2.9, 3.03, 3.09]}, "widening_over_the_clean_boundary_A": -0.05, "grains'_slide_from_the_start_A": 0.12, "largest_change_in_a_distance_under_3.5_A_from_the_start_A": 0.09, "guest's_Bader_charge_e": -0.59}, "notes_on_the_results": {"doubts": ["In r²SCAN and PBEsol and LAK this cell or the clean one lacks the second, refined self-consistent run, so their difference is less sure.", "In the transmission's longer slab r²SCAN leaves a force of 0.13 eV/Å on a relaxed atom."]}}, {"guests_per_nm2": 4.3, "guests'_spacing_along_their_rows_and_between_those_A": [4.5, 5.2], "doubts": ["Some of these results are doubtful; see the notes after them."], "results": {"r²SCAN": {"specific_resistance_fOhm_m2": 0.866, "conductance_per_fOhm_m2": 0.5895, "perfect_crystal's_ballistic_conductance_per_fOhm_m2": 1.2, "percent_of_channels_reflected": 51.1, "program's_estimate_of_the_k_sum's_error_in_the_conductance_percent": 0.7}, "PBEsol": {"specific_resistance_fOhm_m2": 0.834, "conductance_per_fOhm_m2": 0.611, "perfect_crystal's_ballistic_conductance_per_fOhm_m2": 1.25, "percent_of_channels_reflected": 50.9, "program's_estimate_of_the_k_sum's_error_in_the_conductance_percent": 0.7}, "LAK": {"specific_resistance_fOhm_m2": 0.907, "conductance_per_fOhm_m2": 0.5641, "perfect_crystal's_ballistic_conductance_per_fOhm_m2": 1.16, "percent_of_channels_reflected": 51.2, "program's_estimate_of_the_k_sum's_error_in_the_conductance_percent": 0.7}}, "clean_boundary's_specific_resistance_fOhm_m2": {"r²SCAN": 0.914, "PBEsol": 0.886, "LAK": 0.957}, "added_resistance_fOhm_m2": {"r²SCAN": -0.048, "PBEsol": -0.052, "LAK": -0.05}, "added_as_percent_of_the_clean": {"r²SCAN": -5, "PBEsol": -6, "LAK": -5}, "agreement": "All 3 methods with a value have it lower the resistance, by 5% to 6%.", "in_r²SCAN": {"guest's_neighbours_within_1.25_times_its_shortest_bonds_A": {"Mo": [2.47, 2.48, 2.68, 2.69, 2.7, 2.7, 2.84, 2.84, 2.88, 2.88, 3.08, 3.08]}, "widening_over_the_clean_boundary_A": -0.2, "grains'_slide_from_the_start_A": 0.24, "largest_change_in_a_distance_under_3.5_A_from_the_start_A": 0.25, "guest's_Bader_charge_e": -0.54}, "notes_on_the_results": {"doubts": ["In r²SCAN and PBEsol and LAK this cell or the clean one lacks the second, refined self-consistent run, so their difference is less sure.", "In the transmission's longer slab r²SCAN leaves a force of 0.14 eV/Å on a relaxed atom."]}}], "the_boundary": {"about": "In r²SCAN, for the clean boundary in the periodic bicrystal. A bond joins atoms within 3.8 Å. An atom is disturbed if its neighbours lie, as a root mean square, over a tenth of the shortest bond from their places in either grain.", "lattice_constants_A": [3.151, 3.151, 3.151], "energy_J_m2": 1.934, "excess_volume_A3_per_A2": 0.22, "repeat's_area_A2": 23.3, "the_boundary's_plane_is": "a glide plane", "disturbed_atoms_per_nm2": 25.8, "net_bonds_missing_per_nm2": 0.0, "shortest_distances_A": {"bicrystal": {"Mo–Mo": 2.53}, "bulk": {"Mo–Mo": 2.73}}}, "structure_at_4.3_guests_per_nm2": {"guest's_place_among_the_atoms_between_counted_from_0": 12, "repeat_in_the_plane_A": [[4.4559, 0.0, 0.0], [0.0, 5.225, 0.0]], "lower_crystal": {"fills_the_heights_below_A": 3.476, "vectors_A": [[-4.4559, 0.0, 0.0], [0.0, -5.225, 0.0], [2.2279, -1.425, 0.6717]], "atoms_A": [["Mo", 2.248, 3.877, 6.498]]}, "atoms_between_A": [["Mo", 2.247, 4.347, 3.813], ["Mo", 0.019, 2.929, 4.489], ["Mo", 2.247, 1.505, 5.159], ["Mo", 0.019, 0.077, 5.827], ["Mo", 2.246, 3.881, 6.504], ["Mo", 0.019, 2.458, 7.156], ["Mo", 2.246, 1.028, 7.858], ["Mo", 0.017, 4.835, 8.501], ["Mo", 2.247, 3.391, 9.182], ["Mo", 0.016, 1.96, 9.802], ["Mo", 2.242, 0.586, 10.655], ["Mo", 0.019, 4.285, 11.012], ["Cu", 4.445, 1.456, 12.224], ["Mo", 2.217, 2.983, 12.22], ["Mo", 4.415, 4.285, 13.442], ["Mo", 2.192, 0.584, 13.79], ["Mo", 4.418, 1.959, 14.648], ["Mo", 2.187, 3.388, 15.262], ["Mo", 4.418, 4.835, 15.946], ["Mo", 2.189, 1.027, 16.59], ["Mo", 4.415, 2.459, 17.288], ["Mo", 2.188, 3.88, 17.947], ["Mo", 4.415, 0.081, 18.622], ["Mo", 2.187, 1.512, 19.286], ["Mo", 4.415, 2.931, 19.97], ["Mo", 2.187, 4.357, 20.639], ["Mo", 4.415, 0.558, 21.298], ["Mo", 2.186, 1.973, 21.976]], "upper_crystal": {"fills_the_heights_above_A": 22.315, "vectors_A": [[4.4559, 0.0, 0.0], [0.0, 5.225, 0.0], [-2.2279, 1.425, 0.6717]], "atoms_A": [["Mo", 2.186, 1.505, 19.292]]}}, "run_times": ["r²SCAN relaxation between two leads, in our DFT code, 2 runs (48 atoms): 47 to 112 s each on 16 vCPUs (AMD EPYC, Intel Xeon 6975P-C).", "r²SCAN relaxation of a bicrystal and its third vector, in our DFT code (152 atoms): 23 s on one H100.", "r²SCAN relaxation of a bicrystal and its third vector, in our DFT code (152 atoms): 144 s on 32 vCPUs (AMD EPYC 9755).", "r²SCAN relaxation between two leads, in our DFT code (192 atoms): 25 s on one H100.", "r²SCAN transmission in our DFT code (288 atoms): 589 s on one H100.", "PBEsol transmission in our DFT code (288 atoms): 473 s on one H100.", "LAK transmission in our DFT code, in which at least one calculation stopped for want of memory (288 atoms): 888 s on 32 vCPUs (AMD EPYC).", "LAK transmission in our DFT code (288 atoms): 627 s on one H100.", "r²SCAN transmission in our DFT code, 2 runs (72 atoms): 1,141 to 2,235 s each on 16 vCPUs (AMD EPYC 9755, Intel Xeon 6975P-C).", "PBEsol transmission in our DFT code, 2 runs (72 atoms): 704 to 1,859 s each on 16 vCPUs (Intel Xeon 6975P-C).", "LAK transmission in our DFT code, 2 runs (72 atoms): 717 to 2,644 s each on 16 vCPUs (AMD EPYC, AMD EPYC 9755).", "r²SCAN relaxation of a bicrystal and its third vector, in our DFT code, 2 runs (38 atoms): 36 to 107 s each on 16 vCPUs (AMD EPYC, AMD EPYC 9755)."]}